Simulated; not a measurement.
{"formula": "Cu2HfS3", "space_group": "C2/m", "property": "electric field gradients and quadrupole couplings", "method": {"name": "r²SCAN", "program": "dft", "known_error": "In our tests on 74 crystals, 83 quadrupole couplings of various elements lay typically 10% from the measured ones, and within 25% four times in five, though small ones can be far off."}, "notes": ["The gradients are for atoms at rest. Vzz is the tensor's principal value of largest size. A coupling is the size of eQVzz/h, for the isotope's tabulated quadrupole moment Q (Stone, IAEA, INDC(NDS)-0833, 2021). A site's number counts its element's sites in the structure's order.", "Spin–orbit coupling is left out, which can move the gradients at and beside Hf. In our tests it moved some heavy elements' by next to nothing, and Bi's in Bi₂Se₃ by over half.", "The remaining notes are on the crystal's structure and ground state.", "r²SCAN puts Cu's and Ag's filled d levels too high, so such a compound's gap is typically 0.6 to 1.1 eV too narrow, and can close."], "values": {"sites": {"Cu1": {"Vzz_1e21_V_per_m2": 3.81, "asymmetry": 0.38, "Vzz_axis": "at 83° to its shortest bond (to S)", "isotope": "63Cu", "quadrupole_coupling_size_MHz": 20.3, "highest_NQR_line_MHz": 10.4}, "Cu2": {"Vzz_1e21_V_per_m2": -6.38, "asymmetry": 0.05, "Vzz_axis": "towards a neighbouring S", "isotope": "63Cu", "quadrupole_coupling_size_MHz": 33.9, "highest_NQR_line_MHz": 17.0}, "Hf": {"Vzz_1e21_V_per_m2": -11.3, "asymmetry": 0.6, "isotope": "177Hf", "quadrupole_coupling_size_MHz": 918, "highest_NQR_line_MHz": 189}, "S1": {"Vzz_1e21_V_per_m2": 4.51, "asymmetry": 0.54, "isotope": "33S", "quadrupole_coupling_size_MHz": 7.56, "highest_NQR_line_MHz": 3.96}, "S2": {"Vzz_1e21_V_per_m2": -3.99, "asymmetry": 0.77, "isotope": "33S", "quadrupole_coupling_size_MHz": 6.7, "highest_NQR_line_MHz": 3.67}, "S3": {"Vzz_1e21_V_per_m2": -6.36, "asymmetry": 0.58, "isotope": "33S", "quadrupole_coupling_size_MHz": 10.7, "highest_NQR_line_MHz": 5.63}}}, "structure": {"cell": {"a": 18.286, "b": 3.725, "c": 6.588, "beta": 95.79}, "sites": [["Cu", "4i", 0.0416, 0, 0.1735], ["Cu", "4i", 0.2973, 0, 0.5313], ["Hf", "4i", 0.3499, 0, 0.9549], ["S", "4i", 0.0866, 0, 0.8467], ["S", "4i", 0.2434, 0, 0.2142], ["S", "4i", 0.4165, 0, 0.6525]], "relaxed_in": "r²SCAN", "starting_structure": "a calculated one from the Alexandria database"}, "ground_state": {"method": "r²SCAN", "program": "dft", "energy_above_hull_meV_per_atom": 8, "magnetic_order": "none"}, "notes_on_the_results": {"notes": ["By Löwdin's projections, Cu1's d orbitals hold 9.73 electrons, and dxy + dx²−y² − (dxz + dyz)/2 − dz² is +0.05, with z along the axis of Vzz; Cu2's d orbitals hold 9.79 electrons, and dxy + dx²−y² − (dxz + dyz)/2 − dz² is +0.05, with z along the axis of Vzz. These counts move charge from anions to cations, so they compare only between sites with like neighbours, and to about 0.03 electron. A positive imbalance makes Vzz more positive, but uneven p orbitals, which aren't counted, often outweigh it.", "The remaining notes are on the crystal's structure and ground state.", "The crystal lies 8 meV per atom above another structure of this formula, one built by analogy with a form of Tl₂ZrS₃, in space group P2_1/m."]}, "run_times": {"this_property": ["r²SCAN single point with electric field gradients (12 atoms, 200 k-points): 29 s on 4 vCPUs (AMD EPYC).", "r²SCAN single point (12 atoms, 200 k-points): 39 s on 4 vCPUs (AMD EPYC).", "Together these used 4.5 vCPU-minutes."]}}